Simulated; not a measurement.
{"formula": "AlVSbO6", "space_group": "P4_2nm", "property": "Mössbauer parameters", "of": {"nucleus": "121Sb"}, "method": {"name": "r²SCAN", "program": "dft", "known_error": "In our tests its isomer shifts missed 16 measured ones by 0.5 mm/s on average, and its quadrupole couplings missed 83 measured ones of various elements, three of them Sb's, by 10% in the median."}, "notes": ["The parameters are for atoms at rest. Velocities are for the γ ray of 37.13 keV. They are calculated without the U, on the structure and in the magnetic order that r²SCAN+U gave. The coupling is eQVzz, for the ground level's tabulated quadrupole moment Q of −543 mb (Stone, IAEA, INDC(NDS)-0833, 2021).", "The hyperfine field rests on the calculated magnetic order, leaves out its orbital and dipolar parts, and isn't given as a value. At Sb in Pd₂MnSb it was 15% too large (Phys. Rev. C 13, OSTI 7362589).", "The isomer shift is against InSb, from the density at the nucleus by a straight line that is fitted to the measured shifts of 16 sites. In our tests that line put InSb itself at +0.47 mm/s, and not at zero. How well it ranks similar crystals hasn't been tested.", "Spin–orbit coupling is left out, which can move the gradients at and beside Sb. In our tests it moved some heavy elements' by next to nothing, and Bi's in Bi₂Se₃ by over half.", "The gradients are those of the magnetic state, whose order, uneven filling of the orbitals or slight distortion can give a site a gradient or an asymmetry that the structure's symmetry forbids.", "The remaining notes are on the crystal's structure and ground state.", "r²SCAN+U can choose the wrong magnetic order, or give one to a crystal that really has none.", "A U can give moments to a compound with one d electron that really has none, as it does the metal SrVO₃, and VO₂, whose ions really pair."], "caution": "The crystal's structure or ground state is in some doubt; see the notes after the results.", "structure": {"cell": {"a": 4.498, "c": 8.955}, "sites": [["Al", "2a", 0, 0, 0], ["V", "2a", 0, 0, 0.3317], ["Sb", "2a", 0, 0, 0.6652], ["O", "4c", 0.1896, 0.1896, 0.1627], ["O", "4c", 0.1985, 0.1985, 0.8369], ["O", "4c", 0.2003, 0.2003, 0.4958]], "relaxed_in": "r²SCAN+U (U = 1 eV on V)", "starting_structure": "a guess, made by putting other elements into another crystal's structure, and relaxing or resizing it with learned potentials"}, "values": {"sites": {"Sb": {"isomer_shift_mm_per_s": 7.95, "quadrupole_coupling_mm_per_s": -1.91, "Vzz_1e21_V_per_m2": 4.35, "asymmetry": 0.38, "Vzz_axis": "at right angles to c", "contact_hyperfine_field_T": null}}}, "ground_state": {"method": "r²SCAN+U", "program": "dft", "energy_above_hull_meV_per_atom": 0, "magnetic_order": "antiferromagnetic"}, "notes_on_the_results": {"notes": ["At Sb the calculation gives a contact hyperfine field of size 13.6 T.", "By Löwdin's projections, Sb's valence shell holds 0.98 s and 1.73 p electrons, of which the p orbital along the axis of Vzz holds 0.57 electrons, and the two across it 0.58 each on average. These counts move charge from anions to cations, so they compare only between sites with like neighbours, and to about 0.03 electron. In our tests an imbalance of under 0.2 electron followed the gradient poorly. In a few test crystals an s electron was worth about −19 mm/s of shift, and a p electron +1.", "The remaining notes are on the crystal's structure and ground state.", "The electrons with a U may settle in several states, and this is the lowest that a search found in this cell."]}, "run_times": {"this_property": ["r²SCAN single point (18 atoms, 75 k-points, spin-polarised): 38 s on 4 vCPUs (AMD EPYC).", "r²SCAN single point, 2 runs (18 atoms, 216 k-points, spin-polarised): 25 to 47 s each on 16 vCPUs (AMD EPYC).", "r²SCAN single point with electric field gradients (18 atoms, 216 k-points, spin-polarised): 28 s on 16 vCPUs (AMD EPYC).", "Together these used 29 vCPU-minutes."]}}